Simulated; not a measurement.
{"material": "amorphous Zr₇₇Al₁₂Ti₁₁ oxide", "family": "amorphous high-κ oxides", "design": {"base": "Zr", "second": "Ti", "second_percent": 11, "third": "Al", "third_percent": 12, "fourth": null, "fourth_percent": 0, "nitrogen": 0}, "nominal_atomic_percent": {"Al": 4.08, "O": 65.99, "Ti": 3.74, "Zr": 26.19}, "method": "One cell of this glass, which learned potentials quenched from the melt and DFT then relaxed. One cell's values scatter about the glass's. Springs kept the hot anions from pairing. So fast a quench leaves more disorder than a real glass has, and the composition may really crystallise or unmix. VASP then calculated the cells in r²SCAN+rVV10 at one k-point, without spin. A learned potential proposes how the ions follow a strain or a field, and directions in which it slides are pinned. That can leave one cell's modulus a fifth too high. The moduli are Voigt's averages, an upper bound. Neighbours are counted within 1.32 times the cation's usual distance to its three nearest anions, and their means are over the cations. The mean bond length averages each kind of bond's median. The formation energy is from the elements' crystals and molecules, with no correction. The electrons' responses are plain r²SCAN's. The spectrum is of independent electrons on a finer mesh, with the empty bands raised by HSE06's shift. Tauc's line is fitted where α is 30,000 to 200,000 per cm, and no gap is given where it ends well below the cells' lowest transitions. The index is at 633 nm, from ε∞ in a finite field, with that spectrum's dispersion.", "check_against_measurements": {"summary": "Against measurements on dense films and bulk glasses of oxides and oxynitrides, this method's mean error, and its root-mean-square error in a change, were: density 1% low and 5% (45 cases); Young's modulus 18% low and 21% (29 cases); index 1% high and 3% (34 cases); dielectric constant κ 3% low and 37% (76 cases); Tauc gap 13% low and 23% (31 cases, and 1 with no value). Over amorphous materials of all sorts, they were 1% high and 2% for 50 bond lengths, and 1% high and 13% for 53 coordination numbers. No formation energy or thermal conductivity was compared.", "properties": {"density": {"bar": "met", "least_change_taken_as_resolved": "12%"}, "Young's modulus": {"bar": "missed, with an error in a change of 21% (23% among films), against a bar of 11% and 64% for predicting no change", "least_change_taken_as_resolved": "26%"}, "refractive index": {"bar": "missed, with an error in a change of 4.1% among films, against a bar of 3.5% and 19% for predicting no change", "least_change_taken_as_resolved": "7%"}, "dielectric constant κ": {"bar": "missed, with an error in a change of 37% (45% among films), against a bar of 15% and 90% for predicting no change", "least_change_taken_as_resolved": "57%"}, "Tauc gap": {"bar": "missed, with an error in a change of 23%, against a bar of 9% and 39% for predicting no change", "least_change_taken_as_resolved": "26%"}, "mean bond length": {"bar": "missed, with an error in a change of 2.7% among films, against a bar of 2% and 22% for predicting no change", "least_change_taken_as_resolved": "4%"}, "mean coordination number": {"bar": "missed, with an error in a change of 13% (15% among films), against a bar of 10% and 69% for predicting no change", "least_change_taken_as_resolved": "17%"}}}, "known_limit": "In the comparison with measurements, five of nine films with much La or Zr had a calculated κ of 1.6 to 1.8 times the measured one, though two of LaLuO₃ had a third too little. So a rise in κ that comes from adding either may not be real.", "atoms_in_the_cell": {"Al": 4, "O": 66, "Ti": 4, "Zr": 26}, "density_g_per_cm3": 5.026, "youngs_modulus_gpa": 140.192, "mean_coordination": 6.029, "mean_bond_length_angstrom": 2.08, "formation_energy_ev_per_atom": -3.574, "static_dielectric_constant": 22.594, "refractive_index": 2.154, "tauc_gap_ev": 4.49, "bulk_modulus_gpa": 119.654, "shear_modulus_gpa": 53.725, "electronic_dielectric_constant": 4.474, "hse06_gap_between_levels_at_gamma_ev": 4.585, "failures": [], "structure_from_the_learned_potential": {"cubic_cell_side_angstrom": 10.722, "positions_angstrom": {"Al": [[9.607, 6.394, 9.425], [2.107, 8.395, 7.437], [1.005, 2.079, 6.564], [1.06, 8.191, 10.387]], "O": [[8.081, 7.469, 3.33], [8.952, 4.651, 1.615], [3.35, 4.22, 8.193], [0.391, 2.802, 2.504], [4.187, 4.324, 0.26], [1.841, 9.133, 9.003], [7.063, 0.178, 9.546], [4.184, 3.671, 5.759], [5.66, 2.831, 8.376], [5.647, 8.268, 2.979], [10.223, 7.307, 0.053], [8.911, 7.742, 6.22], [3.404, 9.172, 6.477], [4.849, 0.025, 4.739], [1.653, 5.476, 5.421], [3.676, 1.447, 9.827], [7.006, 5.447, 5.229], [9.98, 4.658, 9.742], [2.78, 9.28, 3.325], [4.494, 6.085, 4.567], [1.752, 3.808, 10.649], [5.037, 0.596, 7.42], [0.659, 5.4, 1.735], [3.895, 2.276, 3.048], [1.143, 0.311, 3.937], [2.847, 4.572, 2.857], [8.688, 2.042, 8.808], [0.138, 1.692, 10.245], [5.728, 2.204, 1.127], [0.526, 3.501, 7.623], [0.692, 8.595, 6.319], [8.736, 3.027, 3.713], [8.558, 2.114, 0.776], [10.322, 8.498, 2.514], [2.454, 6.684, 7.577], [6.737, 4.452, 0.149], [7.54, 4.963, 8.222], [4.243, 6.709, 1.434], [10.289, 5.993, 3.946], [0.275, 9.89, 0.071], [5.643, 6.634, 9.938], [4.565, 0.111, 1.916], [7.842, 2.735, 6.482], [6.266, 2.781, 3.827], [9.355, 4.792, 6.089], [2.139, 0.823, 1.101], [8.03, 9.693, 0.703], [5.305, 5.911, 7.406], [1.834, 6.495, 10.09], [9.9, 0.312, 2.244], [8.286, 7.335, 8.821], [7.426, 10.471, 6.644], [5.304, 9.219, 0.171], [1.853, 1.413, 8.09], [10.468, 0.878, 6.21], [7.547, 7.028, 0.853], [10.632, 6.218, 7.966], [2.674, 1.526, 5.909], [6.997, 0.353, 2.688], [2.144, 8.481, 1.044], [0.577, 2.922, 5.007], [6.286, 7.926, 5.515], [9.031, 10.357, 4.563], [6.162, 8.415, 8.033], [6.208, 5.173, 2.703], [9.561, 10.125, 8.511]], "Ti": [[6.343, 6.933, 3.953], [5.364, 1.122, 3.361], [8.016, 3.925, 5.141], [6.05, 5.961, 0.93]], "Zr": [[0.959, 4.455, 3.709], [8.516, 9.523, 2.847], [6.931, 8.318, 9.976], [9.207, 3.759, 7.946], [1.738, 0.445, 9.831], [7.431, 3.31, 1.881], [3.607, 2.361, 0.901], [4.656, 4.118, 3.85], [4.068, 8.732, 1.815], [10.491, 3.401, 0.722], [6.269, 0.247, 0.723], [9.573, 6.59, 2.021], [2.627, 5.544, 0.985], [1.492, 4.966, 8.761], [5.526, 4.711, 9.083], [7.007, 1.35, 7.851], [1.025, 9.996, 2.132], [10.612, 6.608, 5.912], [7.211, 6.736, 7.071], [9.521, 9.793, 6.563], [9.269, 0.402, 10.242], [3.625, 5.577, 6.316], [2.794, 10.455, 4.974], [3.757, 2.153, 7.635], [5.573, 9.552, 6.514], [10.163, 1.434, 4.039]]}}, "structure_relaxed_by_dft": {"cubic_cell_side_angstrom": 10.719, "positions_angstrom": {"Al": [[9.602, 6.386, 9.421], [2.102, 8.384, 7.428], [0.997, 2.071, 6.566], [1.058, 8.18, 10.383]], "O": [[8.098, 7.453, 3.351], [8.952, 4.642, 1.619], [3.338, 4.211, 8.174], [0.391, 2.793, 2.502], [4.186, 4.346, 0.19], [1.824, 9.112, 8.994], [7.052, 0.156, 9.545], [4.183, 3.67, 5.732], [5.665, 2.843, 8.368], [5.685, 8.258, 2.947], [10.23, 7.295, 0.047], [8.91, 7.733, 6.225], [3.406, 9.159, 6.492], [4.822, 0.013, 4.739], [1.66, 5.469, 5.407], [3.658, 1.456, 9.819], [7.001, 5.444, 5.241], [10.0, 4.655, 9.749], [2.778, 9.265, 3.327], [4.49, 6.086, 4.56], [1.774, 3.78, 10.687], [5.042, 0.598, 7.425], [0.67, 5.407, 1.744], [3.889, 2.27, 3.03], [1.134, 0.311, 3.93], [2.859, 4.546, 2.825], [8.675, 2.053, 8.833], [0.141, 1.686, 10.25], [5.698, 2.226, 1.106], [0.523, 3.495, 7.622], [0.702, 8.595, 6.3], [8.728, 3.023, 3.716], [8.545, 2.106, 0.786], [10.325, 8.489, 2.519], [2.435, 6.669, 7.577], [6.746, 4.471, 0.165], [7.556, 4.973, 8.241], [4.259, 6.703, 1.417], [10.282, 5.969, 3.95], [0.266, 9.872, 0.074], [5.688, 6.654, 9.941], [4.557, 0.11, 1.93], [7.851, 2.729, 6.485], [6.259, 2.786, 3.791], [9.356, 4.798, 6.095], [2.133, 0.811, 1.102], [8.024, 9.706, 0.706], [5.3, 5.901, 7.421], [1.823, 6.483, 10.088], [9.885, 0.305, 2.232], [8.295, 7.345, 8.824], [7.416, 10.479, 6.632], [5.308, 9.226, 0.179], [1.831, 1.403, 8.093], [10.458, 0.872, 6.204], [7.602, 7.059, 0.857], [10.62, 6.203, 7.962], [2.67, 1.516, 5.923], [6.984, 0.359, 2.684], [2.153, 8.472, 1.033], [0.566, 2.918, 5.012], [6.286, 7.929, 5.514], [9.011, 10.352, 4.552], [6.176, 8.425, 8.028], [6.215, 5.192, 2.699], [9.531, 10.138, 8.506]], "Ti": [[6.373, 6.936, 3.958], [5.346, 1.112, 3.369], [8.023, 3.929, 5.148], [6.108, 6.008, 0.932]], "Zr": [[0.969, 4.446, 3.706], [8.501, 9.521, 2.829], [6.953, 8.37, 9.96], [9.201, 3.764, 7.954], [1.731, 0.43, 9.821], [7.411, 3.318, 1.873], [3.553, 2.385, 0.898], [4.658, 4.121, 3.839], [4.076, 8.723, 1.811], [10.482, 3.384, 0.72], [6.249, 0.278, 0.725], [9.594, 6.584, 2.016], [2.64, 5.551, 0.978], [1.497, 4.963, 8.751], [5.495, 4.708, 9.111], [7.011, 1.353, 7.86], [1.025, 9.983, 2.13], [10.603, 6.604, 5.896], [7.204, 6.74, 7.095], [9.497, 9.792, 6.555], [9.258, 0.405, 10.261], [3.629, 5.574, 6.312], [2.757, 10.434, 4.979], [3.755, 2.135, 7.656], [5.564, 9.554, 6.505], [10.149, 1.434, 4.037]]}}, "run_times": ["melt and quench on the learned potential PET-MAD-S 1.6 (with VASP's single points, to correct its pressure), 6 runs (97 to 100 atoms): 4,218 to 11,556 s each on 4 vCPUs (AMD EPYC, Intel Xeon).", "r²SCAN+rVV10 relaxation in VASP, 6 runs (97 to 100 atoms): 333 to 1,031 s each on 16 vCPUs (AMD EPYC, Intel Xeon).", "r²SCAN response to a field in VASP, 4 runs (97 to 100 atoms): 1,311 to 2,063 s each on 16 vCPUs (AMD EPYC).", "r²SCAN+rVV10 force constants in VASP, 4 runs (97 to 100 atoms): 456 to 852 s each on 16 vCPUs (AMD EPYC, Intel Xeon).", "r²SCAN+rVV10 elastic constants in VASP, 6 runs (97 to 100 atoms): 787 to 1,292 s each on 16 vCPUs (AMD EPYC, Intel Xeon).", "HSE06 levels in VASP, 4 runs (97 to 100 atoms): 191 to 295 s each on 16 vCPUs (AMD EPYC, Intel Xeon).", "r²SCAN optical spectrum in VASP, 4 runs (97 to 100 atoms): 768 to 1,316 s each on 16 vCPUs (AMD EPYC)."]}